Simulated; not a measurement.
{"formula": "Sr2TaN3", "space_group": "Cmc2_1", "property": "point defect", "of": {"defect": "interstitial N"}, "method": {"name": "HSE06 supercell at one k-point, with the atoms held where r²SCAN left them after a search in PBEsol, and corrected for its size", "program": "VASP 6.6.1, with our DFT code for the band gap and the permittivities, and pydefect 0.10.1 for the correction"}, "notes": ["Charges from +1 to −3 were calculated, in a supercell of 72 atoms whose images lie 11.2 Å apart. There, at one mean-value k-point, away from Γ, VASP relaxed 16 defect structures with PBEsol, and then, with r²SCAN, the best at each charge that the defect held. A relaxation stops, often at its first step in the second functional, once it is predicted to gain under 4 meV more in the first or 8 meV in the second, and that gain is counted. One that runs out of steps may have up to 50 meV left. The size correction (after Kumagai and Oba) uses a static permittivity of 9.3 to 12.9 by axis.", "Each charge's spin was chosen at a k-point that splits degenerate levels, and in PBEsol unless another came close there, so a higher one may be the true one. Only its likeliest places were calculated, so a lower one may have been missed. Only the nearest neighbours are listed, so longer bonds may be left out.", "The remaining notes are on the crystal's structure and ground state.", "The gap in r²SCAN is typically 20 to 30% too narrow, by our tests."], "caution": "Some of these results are doubtful; see the notes after them.", "structure": {"cell": {"a": 11.783, "b": 6.869, "c": 5.579}, "sites": [["Sr", "8b", 0.1612, 0.1703, 0], ["Ta", "4a", 0, 0.345, 0.4732], ["N", "4a", 0, 0.3933, 0.1271], ["N", "8b", 0.1366, 0.198, 0.5318]], "relaxed_in": "r²SCAN", "starting_structure": "a guess, made by putting other elements into another crystal's structure, and relaxing or resizing it with learned potentials"}, "values": {"host_band_gap_eV": 3.29, "stable_charges": null, "transition_levels": [{"charges": "+1/0", "above_valence_band_eV": 0.0, "below_conduction_band_eV": 3.28}, {"charges": "0/-1", "above_valence_band_eV": 2.04, "below_conduction_band_eV": 1.24}]}, "ground_state": {"method": "r²SCAN", "program": "our DFT code", "energy_above_hull_meV_per_atom": 0, "magnetic_order": "none"}, "notes_on_the_results": {"notes": ["VASP then ran HSE06 on five of the defect's structures and on the perfect cell, with the atoms held. Those are the states that were stable in r²SCAN or might become so, and the hybrid hasn't tested any other charge. The valence-band top is the perfect cell's highest level, moved by r²SCAN's step from its k-point to the true top, and the gap of 3.3 eV is HSE06's by our DFT code. These values leave out spin–orbit coupling, which hardly changes the ground state's gap.", "The study in r²SCAN has these doubts. A separate search, for the crystal's doping limits, found this defect lower, with a formation energy at the valence-band top of 2.05 eV at a charge of +2. So which charges are stable isn't settled, nor is any level or energy that this undercuts. The hybrid ran only on its structures, so a level beside a charge of +2 isn't settled here either.", "As the Fermi level rises through the gap, the defect's charge seems to go from +1 to 0, then −1. (+1/0) lies 0.00 eV above the valence-band top and 3.28 eV below the conduction-band bottom. (0/−1) lies 2.04 eV above the valence-band top and 1.24 eV below the conduction-band bottom.", "Counting from the valence-band top, the study from r²SCAN's energies, in the same gap, has (0/−1) at 2.00 eV.", "At a charge of −1, it has 1 N at 1.50 Å. At a charge of 0, with one unpaired electron and 85% of the atoms' spin on two N, it has 1 N at 1.39 Å. At a charge of +1, it has 2 N at 1.56 Å.", "At a charge of 0, HSE06 leaves a force of 1.0 eV/Å, net of any in the perfect cell, on an atom, so that state might gain up to some tenths of an eV by relaxing.", "The level (+1/0) lies so near the valence-band top that the charge +1 may not be stable. HSE06 often makes so wide a gap too narrow, by a few tenths of an eV or, in the widest, by over 2 eV, so levels may lie further from one edge or both than is given, and one just inside the true gap may be missed."], "on_the_method": {"known_error": "This sort of defect wasn't checked systematically, but donors' levels deeper than 0.1 eV were 0.3 eV from measured ones on average, and anion vacancies' 0.5 eV."}}, "run_times": {"this_property": ["Our DFT code, r²SCAN single point (12 atoms, 48 k-points): 14 s on 4 vCPUs (Intel Xeon).", "Our DFT code, HSE06 single point (12 atoms, 48 k-points): 53 s on 16 vCPUs (Intel Xeon).", "Our DFT code, r²SCAN single point with band energies (12 atoms, 90 k-points, bands at 4 k-points): 20 s on 4 vCPUs (Intel Xeon).", "Our DFT code, r²SCAN DFPT Γ-point phonons, permittivity and Born charges with their ground state (12 atoms, 72 k-points, further k-points of its own for the field's response): 28 s on 16 vCPUs (AMD EPYC).", "pydefect, finite-size charge corrections, 28 runs: 2 to 5 s each on 4 vCPUs, summing to 73 s.", "Its runs, timed or not, include those on the perfect crystal, and the semilocal search for the defect's structures."]}}